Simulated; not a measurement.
{"formula": "Cs2Sc2PaS6", "space_group": "C2/m", "property": "effective masses", "method": {"name": "r²SCAN+rVV10 without spin–orbit coupling or phonons, as the bare bands' conductivity masses, averaged over each edge's carriers at 300 K", "program": "The DFT code and BoltzTraP2 26.3.1", "known_error": "We have no test on magnets or on bands as narrow as its holes', whose masses depend strongly on the functional, and whose real carriers often hop as small polarons."}, "notes": ["A carrier's mass is the harmonic mean over directions.", "The distance to the next band is the least at one k-point, among the states within 0.1 eV of the edge.", "A density-of-states mass is that of one band with both spins which would hold as many carriers.", "The moments are held in their order, which a real crystal may have lost at 300 K. Another order, even of nearly the same energy, can halve or double a heavy mass.", "Values are capped at 50 mₑ. A heavier mass is only rough, and the interpolation's noise can make it far too light.", "In reality an actinide's 5f bands are much changed by spin–orbit coupling and by correlation, which are left out, so the figures for any edge that is made of them are only a rough guide.", "Coordinates of k are in the reciprocal axes of the conventional cell.", "The remaining notes are on the crystal's structure and ground state.", "Few compounds of Pa have been made, so a missing competing phase is likelier than usual.", "A partly filled 5f shell has several states in r²SCAN, and a calculation can end in one that is up to 0.1 eV per atom above the lowest, with another gap and another ranking of the magnetic orders.", "r²SCAN puts the filled 5f levels of protactinium too high and the empty ones too low, so the real gap may be much wider than r²SCAN's.", "The ground state's two gaps alone don't show whether spin–orbit coupling has inverted the bands.", "With spin–orbit coupling a gap in r²SCAN+rVV10 is usually too narrow, unless the bands are inverted, so it needn't be nearer the real one than the gap without.", "r²SCAN+rVV10 can choose the wrong magnetic order, or give one to a crystal that really has none."], "caution": "Some of these results are doubtful; see the notes after them.", "values": {"electron_mass_mₑ": 1.3, "electron_masses_by_direction_mₑ": {"at 10° from a": 1.0, "along b": 1.4, "at 10° from the normal to the ab plane": 1.5}, "electron_density_of_states_mass_mₑ": 1.5, "effective_density_of_conduction_states_at_300_K_per_cm3": 4.4e+19, "conduction_bottom_at": "zone-boundary point k = (0.5, 0.5, −0.5)", "distance_to_the_next_conduction_band_of_its_spin_eV": 0.14, "distance_to_the_conduction_bottom_of_the_other_spin_eV": 0.08, "hole_mass_mₑ": 37, "hole_masses_by_direction_mₑ": {"along a": 21, "along b": 32, "normal to the ab plane": "over 50"}, "hole_density_of_states_mass_mₑ": 9.4, "effective_density_of_valence_states_at_300_K_per_cm3": 7.3e+20, "valence_top_at": "Γ", "distance_to_the_next_valence_band_of_its_spin_eV": 2.31, "distance_to_the_valence_top_of_the_other_spin_eV": 2.23}, "structure": {"cell": {"a": 6.692, "b": 11.657, "c": 8.448, "beta": 105.24}, "sites": [["Cs", "4g", 0, 0.1659, 0], ["Sc", "4h", 0, 0.3334, 0.5], ["Pa", "2c", 0, 0, 0.5], ["S", "4i", 0.2887, 0, 0.3246], ["S", "8j", 0.2302, 0.1727, 0.6743]], "relaxed_in": "r²SCAN+rVV10", "starting_structure": "a calculated one from the Alexandria database"}, "ground_state": {"method": "r²SCAN+rVV10", "program": "dft", "energy_above_hull_meV_per_atom": 9, "magnetic_order": "ferromagnetic", "kind_of_order_is_decided_in_this_method": false}, "notes_on_the_results": {"notes": ["Spin–orbit coupling, which is left out, takes much of r²SCAN+rVV10's gap, so the real masses may be far from these, and even several times lighter.", "Holes, whose edge lies at Γ: 20.9 mₑ along a, 31.7 along b and 400 normal to the ab plane, with a harmonic mean of 36.6. Their density-of-states mass, that of one band with both spins which would hold as many carriers as all their valleys do, is 9.44 mₑ. At the edge's own wavevector, the next band of its spin lies 2.31 eV lower. Among the states within 0.1 eV of the edge, that vertical distance is no smaller. The other spin's edge lies about 2.23 eV lower.", "HSE06 puts the valence top at zone-boundary point k = (0, 1, 0), so the holes' masses may differ from these.", "The gap of these bands, 0.28 eV, is well under HSE06's, 1.63, so their edges may be other states than the real ones, or have other shapes.", "The remaining notes are on the crystal's structure and ground state.", "The ground state's moments on protactinium are the spins alone, without the orbital moments that spin–orbit coupling brings. The real moments on protactinium, and their order, may be quite different, or they may vanish.", "The magnetic order is undecided, since the lowest states are too close to rank with confidence."]}, "run_times": {"this_property": ["r²SCAN+rVV10 single point with band energies, 5 runs (11 atoms, 144 k-points, spin-polarised): from 32 s (bands at 260 k-points) to 59 s (bands at 320 k-points) on 16 vCPUs (Intel Xeon), summing to 3.7 min.", "BoltzTraP2, band interpolation and Boltzmann transport (11 atoms, 7 bands, 563 irreducible k-points): 9 s on 4 vCPUs (AMD EPYC).", "Together these used 60 vCPU-minutes."]}}